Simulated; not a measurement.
{"formula": "ScTaO4", "space_group": "Pnc2", "property": "point defect", "of": {"defect": "O vacancy", "site": ["O", "4c", 0.1862, 0.212, 0.2857]}, "method": {"name": "r²SCAN supercell at one k-point, searched from several starting structures in PBEsol, corrected for its size, and set against HSE06's band edges", "program": "VASP 6.6.1, with our DFT code for the band edges and the permittivity, and pydefect 0.10.1 for the correction", "known_error": "Seven anion vacancies' levels were 0.6 eV from measured ones on average; formation energies were 0.5 eV off for Schottky and Frenkel pairs, nearly all in halides, and a like calculation of neutral oxygen vacancies was 0.8 eV off."}, "notes": ["In such a compound of Ta, HSE06's gap may be too wide as well as too narrow, and the levels' depths err with it. The edges' error also passes into the formation energies of charged states, and of those with a shallow or localised carrier.", "The remaining notes are on the crystal's structure and ground state.", "In a wide-gap oxide of Ti, V, Nb, Ta, Mo or W, the gap in r²SCAN is typically 0 to 15% below the measured edge of absorption, by our tests."], "caution": "Some of these results are doubtful; see the notes after them.", "structure": {"cell": {"a": 5.141, "b": 4.781, "c": 5.686}, "sites": [["Sc", "2a", 0, 0, 0], ["Ta", "2b", 0.5, 0, 0.354], ["O", "4c", 0.1862, 0.212, 0.2857], ["O", "4c", 0.342, 0.738, 0.5638]], "relaxed_in": "r²SCAN", "starting_structure": "a calculated one from the Alexandria database"}, "values": {"host_band_gap_eV": 5.24, "stable_charges": [2, 1, 0], "further_charges_may_be_stable": true, "transition_levels": [{"charges": "+2/+1", "above_valence_band_eV": 3.62, "below_conduction_band_eV": 1.62}, {"charges": "+1/0", "above_valence_band_eV": 4.26, "below_conduction_band_eV": 0.98}], "formation_energy_with_fermi_level_at_valence_band_top_eV": {"+2": -5.58, "+1": -1.95, "0": 2.31}, "formation_energy_with_fermi_level_in_mid_gap_eV": -0.33, "growth_for_these_energies": {"favours_the_defect": "most", "chemical_potentials_from_elements_at_0_K_eV": {"O": -4.46}, "in_equilibrium_with": ["elemental Ta", "solid Sc₂O₃ from the Materials Project"]}, "opposite_growth": {"chemical_potentials_from_elements_at_0_K_eV": {"O": -1.1}, "in_equilibrium_with": ["O₂ gas at 1000 K and 1 bar"], "adds_to_formation_energy_eV": 3.36}, "unpaired_electrons": {"+2": 0, "+1": 1, "0": 0}, "capture_of_a_carrier": {"charge_before": 1, "captures": "hole", "zero_phonon_line_eV": 3.63, "relaxation_energy_eV": 1.03, "mean_phonon_energy_meV": 60, "huang_rhys_factor": 17.0, "classical_barrier_to_nonradiative_capture_eV": 1.64, "emission_peak_if_radiative_eV": 2.6, "emission_width_at_300_K_eV": 0.65}}, "ground_state": {"method": "r²SCAN", "program": "our DFT code", "energy_above_hull_meV_per_atom": 17, "magnetic_order": "none"}, "notes_on_the_results": {"notes": ["Charges from +2 to 0 were calculated, in a supercell of 96 atoms whose images lie 11.1 Å apart. There, at one mean-value k-point, away from Γ, VASP relaxed seven defect structures with PBEsol, and then, with r²SCAN, the best at each charge that the defect held. A relaxation stops, often at its first step in the second functional, once it is predicted to gain under 4 meV more in the first or 8 meV in the second, and that gain is counted. One that runs out of steps may have up to 50 meV left. The size correction (after Kumagai and Oba) uses a static permittivity of 21 to 27 by axis. Of two sites it is on the one that is lowest at a charge of +2, by 0.49 eV in PBEsol. Its other charges were started only there, and on another site its levels may differ.", "Aligned by the mean electrostatic potential, HSE06's valence-band top lies 0.71 eV below r²SCAN's, and its conduction-band bottom 0.39 eV above r²SCAN's, whose gap is 4.14 eV with the supercell's settings. These values leave out spin–orbit coupling, which narrows the ground state's gap by 0.02 eV. Unless it is said below, a deep level stays put while those edges move, so its depth changes by that edge's shift.", "At a charge of +2, its nearest Ta (at first 1.94 Å away) moves about 0.35 Å outwards, and its 2 nearest Sc (at first 2.07 to 2.14 Å away) move about 0.25 Å outwards. At a charge of +1, with one unpaired electron and 48% of the atoms' spin on one Ta, its nearest Ta (at first 1.94 Å away) moves about 0.15 Å outwards, and its 2 nearest Sc (at first 2.07 to 2.14 Å away) move about 0.15 Å outwards. At a charge of 0, its nearest Ta (at first 1.94 Å away) moves about 0.05 Å outwards, and its 2 nearest Sc (at first 2.07 to 2.14 Å away) move by under 0.05 Å on average.", "At a charge of +1 the defect can capture a hole from the valence-band top, which frees 3.63 eV. The atoms then move, by 3.1 amu^½ Å in mass-weighted distance, and give 1.03 eV to phonons, so the emission peaks at 2.60 eV. Of that relaxation, 0.31 eV is the correction for the cell's size, mostly for the ions' polarisation beyond it. The motion and its forces are only those within the cell. By the forces that set off that motion, the phonons' mean energy is 60 meV, and so the Huang–Rhys factor is 17. That makes the band 0.59 eV wide at half its height in the cold, and 0.65 eV at 300 K. The two states' parabolas cross 1.6 eV up, which is the classical barrier to capture without light. Any error in HSE06's gap passes into these energies. Stiff modes rule the phonons' mean energy, so the Huang–Rhys factor is a lower bound. The hole is taken from its band's edge, though by this method it first traps itself in this crystal, by 0.71 eV, which would lower the zero-phonon line by as much. In our tests in GaN, this method's emission peaks were 0.15 to 0.9 eV too low.", "No run was made at a negative charge, since the search stops where PBEsol shows no level of the defect's own for more electrons, so such a state isn't ruled out.", "O₂ is taken as no richer than at 1000 K and 1 bar, and all else is at 0 K. With the Fermi level less than 2.79 eV above the valence-band top its energy is below zero, so it would form until it had pushed the Fermi level back.", "The remaining notes are on the crystal's structure and ground state.", "The crystal lies 17 meV per atom above another structure of this formula, one from the Materials Project in space group P2/c."]}, "run_times": {"this_property": ["Our DFT code, r²SCAN single point (12 atoms, 72 k-points): 10 s on 4 vCPUs (AMD EPYC).", "Our DFT code, HSE06 single point with band energies (12 atoms, 36 k-points, bands at 1 k-point): 24 s on 16 vCPUs (AMD EPYC).", "Our DFT code, r²SCAN single point with band energies (12 atoms, 128 k-points, bands at 4 k-points): 13 s on 4 vCPUs (AMD EPYC).", "Our DFT code, r²SCAN DFPT Γ-point phonons, permittivity and Born charges with their ground state (12 atoms, 72 k-points, further k-points of its own for the field's response): 25 s on 16 vCPUs (AMD EPYC).", "pydefect, finite-size charge corrections, 9 runs: 2 to 4 s each on 4 vCPUs, summing to 24 s.", "Its runs, timed or not, include those on the perfect crystal, and any on an element, but not those behind its hull of competing phases."]}}